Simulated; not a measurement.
{"formula": "CsRbRu2S4", "space_group": "Cm", "property": "magnetic ground state among collinear orders", "method": {"name": "r²SCAN+rVV10", "program": "dft", "known_error": "On insulators without a U in our tests, it told rightly whether a magnet has a net moment or is an antiferromagnet in 124 of 135, missed measured ordered moments by 0.4 μB on average, and gave an order to 9 of 22 that really have none. Its competing phases and elements may have used any of our builds. Put on one zero, their energies agreed within 0.13 meV per atom in nine of ten, but about one magnetic run in fifty ended in another state."}, "notes": ["The moments are spins alone, and a site's is that within a sphere whose radius is about 0.4 of its atom's shortest bond."], "caution": "Some of these results are doubtful; see the notes after them.", "values": {"magnetic_order": "antiferromagnetic", "kind_of_order_is_decided_in_this_method": true, "net_moment_μB_per_formula_unit": 0.0, "site_moments_μB": {"Ru": [0.71, -0.71]}, "list_of_orders": [{"order": "spins opposed in all of the Ru–Ru pairs at 2.72 Å and all at 6.63 Å (0.6 μB on Ru)", "energy_meV_per_magnetic_atom": -6.6}, {"order": "the ground state's order (spins opposed in all of the Ru–Ru pairs at 2.72 Å and half at 6.63 Å)", "energy_meV_per_magnetic_atom": -2.5}, {"order": "spins opposed in all of the Ru–Ru pairs at 2.72 Å and none at 6.63 Å (0.4 μB on Ru)", "energy_meV_per_magnetic_atom": -0.2}, {"order": "no moments", "energy_meV_per_magnetic_atom": 0}]}, "structure": {"cell": {"a": 12.644, "b": 5.406, "c": 6.923, "beta": 116.89}, "sites": [["Cs", "2a", 0, 0, 0], ["Rb", "2a", 0.3398, 0, 0.2801], ["Ru", "4b", 0.1661, 0.2502, 0.6353], ["S", "2a", 0.0053, 0, 0.5142], ["S", "2a", 0.3258, 0, 0.7533], ["S", "2a", 0.6569, 0, 0.3689], ["S", "2a", 0.678, 0, 0.9048]], "relaxed_in": "r²SCAN+rVV10", "starting_structure": "a calculated one from the Open Quantum Materials Database"}, "ground_state": {"method": "r²SCAN+rVV10", "program": "dft", "energy_above_hull_meV_per_atom": 93}, "notes_on_the_results": {"notes": ["By their coarse meshes of k-points, the list's energies can be several meV off.", "The crystal's relaxation began in space group Imm2 with 8 atoms in the primitive cell, and didn't keep that symmetry.", "Spins are opposed in all of the Ru–Ru pairs at 2.70 Å.", "This is the lowest state found from 13 collinear starts. The list's distances and energies, per Ru, are from rougher runs with fewer k-points, on the structure relaxed from parallel spins. With the two compared states relaxed and with the full k-points, this state lies 12.5 meV per Ru below the state without moments. The order that is lowest in the list ends 1.1 meV per Ru above this one. The list leaves out further states, from +7.5 up.", "Calculated moments can open a gap as narrow as this crystal's in one that is really a metal, as r²SCAN's do in TaSe₂, though a real gap may also be wider.", "The ground state leaves out spin–orbit coupling, which is strong on Ru, and can change or remove the moments, and with them the order and any gap."]}}